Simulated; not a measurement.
{"formula": "Y2FeCoSi2", "space_group": "P-4m2", "property": "optical response and colour of a metal", "method": {"name": "r²SCAN", "program": "dft", "known_error": "In our tests on 21 metals, its reflectance near 633 nm missed the measured one by 4 percentage points in the median, but by 19 to 28 in copper, TiN and AuAl₂, and in an earlier test by 38 in VN."}, "notes": ["The spectrum is that of independent particles, without local fields or spin–orbit coupling. The free electrons' damping isn't calculated, but taken as 0.1 eV. The transitions between bands are smeared by 0.1 eV, and their lifetimes, which would smooth peaks and dips, are left out.", "A reflectance is a flat surface's at normal incidence, and the colour is that of its mirror reflection in daylight. They and ε are means over polarisations. The film is free-standing and has that mean ε, and the sunlight is AM1.5G. The sphere is far smaller than the wavelength, and a value for a range is a mean over photon energy.", "These are the figures of the magnetic order that is given, and can change much with that order. The plasma energy and colour can be far off if the moments are false.", "The lowest plasmon is taken as the first energy at which ε₁ rises through zero with an ε₂ under 2, or under 5 if that zero is sharp. The strongest peak of energy loss can lie far higher. Over 8 eV ε₁ often grazes zero, so the plasmon can be many eV wide, and another zero could have counted. Its energy hasn't been tested against measurement.", "The remaining notes are on the crystal's structure and ground state.", "r²SCAN puts the magnetic metals Cr, Fe and Co too low in energy beside many of their compounds, so one that has been made can seem unstable, most of all where that element is among its competing phases.", "r²SCAN can give a metal moments that are too large, or that the real one lacks, and can choose the wrong order."], "values": {"unscreened_plasma_energy_of_free_electrons_eV": 3.24, "least_unscreened_plasma_energy_over_polarisations_eV": 2.72, "polarisation_of_plasmon_and_onset": "across c", "lowest_plasmon_eV": 16.18, "interband_onset_eV": null, "reflectance_percent": {"450 nm": 34, "550 nm": 40, "633 nm": 47, "650 nm": 49}, "permittivity_at_633_nm": {"ε1": -1.4, "ε2": 12}, "interband_ε2": {"0.5 eV": 32, "0.75 eV": 37, "1 eV": 31, "1.25 eV": 22, "1.5 eV": 19, "2 eV": 11, "3 eV": 8.7, "5 eV": 8.7}, "plasmonic_quality_−ε1/ε2_at_633_nm": 0.11, "colour_CIELAB": {"L*": 71, "a*": 3, "b*": 7, "C*": 7}, "sunlight_absorbed_by_an_opaque_piece_percent": 50, "daylight_through_a_10_nm_film_percent": 40, "width_of_hyperbolic_range_eV": 0.0, "absorption_of_a_small_sphere_in_water_um2_per_um3": {"400 to 700 nm": 20, "700 to 1350 nm": 7.1}, "mean_interband_ε2_from_800_to_2500_nm": 28}, "structure": {"cell": {"a": 4.023, "c": 6.545}, "sites": [["Y", "2g", 0, 0.5, 0.3194], ["Fe", "1a", 0, 0, 0], ["Co", "1b", 0.5, 0.5, 0], ["Si", "2g", 0, 0.5, 0.8163]], "relaxed_in": "r²SCAN", "starting_structure": "a calculated one from the Open Quantum Materials Database"}, "ground_state": {"method": "r²SCAN", "program": "dft", "energy_above_hull_meV_per_atom": 44, "magnetic_order": "ferrimagnetic"}, "notes_on_the_results": {"notes": ["The free electrons' plasma energy is 3.24 eV (3.5 across c and 2.7 along c). The plasmon is given for light polarised across c, where the crystal conducts best. That polarisation's ε₁ first rises through zero at 1.38 eV, but with an ε₂ of 21 that is too damped to count as a plasmon. The lowest zero that is sharp, or has little loss, is the plasmon at 16.18 eV.", "For light polarised across c, the ε₂ of the transitions between bands is already over 1 at 0.3 eV, the lowest energy that is looked at, so no onset is given. A clear window, in which it stays under 1 just above the plasmon, is looked for only where the plasmon lies under 5 eV.", "At 633 nm, by axis, ε is −2.8 + 13i across c and 1.4 + 9.5i along c. Depending on the polarisation, it reflects 52% across c and 39% along c, a contrast of 13 points.", "The absorption of a small sphere of it in water has no strong, clear peak between 0.5 and 5 eV, but rises to 45 μm² per μm³ by 5 eV. The sphere's plasmon needs ε₁ near −3.5 and a small ε₂.", "From 5.95 eV to 6.86 eV, ε₁ is negative for one polarisation and positive for another, and that is the widest of several such stretches. But to count as hyperbolic it has to be larger in size than ε₂ in both, and no such range is 0.05 eV wide. Within that stretch it comes nearest at 6.13 eV, where ε is 0.90 + 6.0i across c and −1.1 + 7.3i along c."]}, "run_times": {"this_property": ["r²SCAN single point with independent-particle optics (6 atoms, 864 k-points, 52 empty bands, k·p interpolation between the k-points, spin-polarised): 13 min on 4 vCPUs (AMD EPYC)."]}}